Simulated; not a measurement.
{"formula": "BaPtSb", "space_group": "P6_3/mmc", "property": "electric field gradients and quadrupole couplings", "method": {"name": "r²SCAN+rVV10", "program": "dft", "known_error": "These runs use's own PAW data, which differ from the ground state's."}, "notes": ["The gradients are for atoms at rest. Vzz is the tensor's principal value of largest size. A coupling is the size of eQVzz/h, for the isotope's tabulated quadrupole moment Q (Stone, IAEA, INDC(NDS)-0833, 2021).", "Spin–orbit coupling is left out, which can move the gradients at and beside Pt and Sb. In our tests it moved some heavy elements' by next to nothing, and Bi's in Bi₂Se₃ by over half.", "We haven't compared a gradient at Pt with measurement, so the known error doesn't cover it."], "caution": "Some of these results are doubtful; see the notes after them.", "structure": {"cell": {"a": 4.552, "c": 9.817}, "sites": [["Ba", "2a", 0, 0, 0], ["Pt", "2c", "1/3", "2/3", 0.25], ["Sb", "2d", "1/3", "2/3", 0.75]], "relaxed_in": "r²SCAN+rVV10", "starting_structure": "a calculated one from the Alexandria database"}, "values": {"sites": {"Ba": {"Vzz_1e21_V_per_m2": -6.65, "asymmetry": 0.0, "isotope": "137Ba", "quadrupole_coupling_size_MHz": 37.9, "highest_NQR_line_MHz": 19.0}, "Pt": {"Vzz_1e21_V_per_m2": 20.0, "asymmetry": 0.0, "Vzz_axis": "along c"}, "Sb": {"Vzz_1e21_V_per_m2": -15.9, "asymmetry": 0.0, "isotope": "121Sb", "quadrupole_coupling_size_MHz": 209, "highest_NQR_line_MHz": 62.8}}}, "ground_state": {"method": "r²SCAN+rVV10", "program": "dft", "energy_above_hull_meV_per_atom": 7, "magnetic_order": "none"}, "notes_on_the_results": {"notes": ["By Löwdin's projections in the DFT code, Pt's d orbitals hold 9.15 electrons, and dxy + dx²−y² − (dxz + dyz)/2 − dz² is −0.17, with z along the axis of Vzz. These counts move charge from anions to cations, so they compare only between sites with like neighbours, and to about 0.03 electron. A positive imbalance makes Vzz more positive, but uneven p orbitals, which aren't counted, often outweigh it.", "The gradient at Pt is what is left of large parts that cancel.", "At Ba and Sb, a coarser mesh of k-points may change the gradient by up to a quarter, or by 0.04 × 10²¹ V/m² where it is small.", "The remaining notes are on the crystal's structure and ground state.", "The crystal lies 7 meV per atom above another structure of this formula, one from the Materials Project in space group P-6m2."]}, "run_times": {"this_property": ["r²SCAN+rVV10 single point with electric field gradients (6 atoms, 2,916 k-points): 41 s on 4 vCPUs (Intel Xeon).", "r²SCAN+rVV10 single point with electric field gradients on a coarser k-mesh as a check (6 atoms, 1,372 k-points): 31 s on 4 vCPUs (Intel Xeon).", "r²SCAN+rVV10 single point (6 atoms, 605 k-points): 19 s on 4 vCPUs (Intel Xeon).", "Together these used 6.1 vCPU-minutes."]}}